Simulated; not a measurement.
{"title": "On fluorinated β-Ga₂O₃(010), with 11.6 F per nm², GeCl₄ hands one Cl to one Ga atom, and leaves with one of the surface's halogen atoms", "sort": "barrier of a ligand exchange", "process": "A model of a step in thermal atomic layer etching. Materials and reagents are varied systematically, so this pair needn't be a known or workable etch.", "equation": "F* + GeCl₄ → Cl* + GeFCl₃", "notation": "A star marks what is bound to the surface. Each gas is the one written molecule, though some would condense or form dimers, as those of Al and Ga do strongly.", "surface": "fluorinated β-Ga₂O₃(010), with 11.6 F per nm². The reacting atom is one of the top Ga atoms, chosen for its bonds to F. It starts with 3 F and 2 O as neighbours, of which no F is terminal. Only paths that hand the ligand to that atom were searched.", "series": [{"series": "On fluorides and fluorinated surfaces, GeCl₄ hands one Cl to a metal atom, and leaves with one of the surface's halogen atoms", "what_changes": "the surface", "here": "fluorinated β-Ga₂O₃(010), with 11.6 F per nm²"}, {"series": "On fluorinated β-Ga₂O₃(010), with 11.6 F per nm², a reagent hands one Cl to one Ga atom, and leaves with one of the surface's halogen atoms", "what_changes": "the reagent", "here": "GeCl₄"}, {"series": "On fluorinated β-Ga₂O₃(010), with 11.6 F per nm², MCl₄ hands one Cl to one Ga atom, and leaves with one of the surface's halogen atoms", "what_changes": "the central atom M", "here": "Ge"}], "method": {"slab": "The slab was cut from the bulk crystal, with 6 planes, of which the lowest 2 are held. Some of the top layer's O were each exchanged for two F, at places that were sought with the learned potential PET-MAD and ranked in r²SCAN+rVV10. Its back has the same ending, which is held too. For this record DFT relaxed all but the 48 held atoms of the slab's 136 (Ga₄₈O₅₆F₃₂), in a periodic cell of 11.59 by 12.21 Å at 104° (1.37 nm²) that is 30 Å high.", "dft": "Plane-wave PAW DFT, with a cutoff of 570 eV (around which the plane waves fade out), the Γ point alone, Gaussian smearing of 0.02 eV and a dipole correction. Each gas is one molecule in a box, at the same cutoff. Structures were converged on r²SCAN+rVV10's own forces, to 0.03 eV/Å unless a doubt says otherwise, by our optimiser, in which a learned potential only chooses the next point. Each energy is then a single point with a search for lower electronic states, magnetic ones included. The values in HSE06-D3(BJ), rev-vdW-DF2, RPBE and ωB97M-V are such single points on r²SCAN+rVV10's structures, and not those methods' own minima or saddles. RPBE has no dispersion term, so can put a state that dispersion binds, as it does a large adsorbed molecule, far too high.", "search": "Paths were searched with the potential PET-MAD (PET-MAD-S 1.6, learned from r²SCAN without spin), with D3(BJ) added. From 64 choices of reacting atoms it relaxed 195 poses with the bonds half made, tried to climb from 24 of them to saddles, and drove the bonds from 20 other starts, and found 29 paths, repeats included. The choices were of these sorts: Ge goes to a terminal F that isn't bonded to that Ga atom; Ge goes to a bridging F of the same Ga atom; Ge goes to a bridging F that isn't bonded to that Ga atom. 6 of the lowest paths were then tried in DFT. The record gives one that runs downhill from the gas if there is one, and otherwise the lowest, preferring those without side reactions. Each saddle has a negative curvature in DFT, and was followed down on both sides. A lower path, or another reaction altogether, may exist. Where a path's products lie above its saddle, it was ranked mostly by their energy in the potential. The chosen path began with the reagent's centre already on the anion, so DFT also sought the way there, by drawing that bond apart. The potential also searched for deeper bound states, from about 30 starts in which the ligand had already passed.", "zero_point_terms": "They are harmonic, from the vibrations of 13 atoms at and around the reacting bonds, with all the others held.", "warnings": "The optimiser's points go through the program's interface for dynamics, which can warn of a trajectory's energy whenever the search jumps to an unrelated structure. A real change of electronic state at a given structure shows against its single point, and is then listed as a doubt."}, "known_errors": ["This sort missed our check against the temperatures at which chlorosilanes begin to exchange Cl for F on fluoride powders, which tests only an order. Over 14 cases, the path's highest point over the free reagent in r²SCAN+rVV10 put 16 of 22 like pairs (73%) in the measured order, where the mark was 75% and chance gives 50%. No other reagent or sort of surface was tested. Si(CH₃)₄, which doesn't react, lay above SiCl₄ on 5 of the 5 fluorides that have both values, where the mark was 5 of 6. No single step's measured barrier was found.", "A search with twice the effort and another seed led DFT to a highest saddle or a product over 0.1 eV lower in 8 of 28 repeated cases (by up to 1.19 eV), and to another sort of outcome in 3. On bare oxides alone, it found a lower one in 4 of 7. A finer k-mesh changed 14 cases' energies by 0.003 eV on average (0.4% of their mean size), and by at most 0.01.", "Molecules and crystals passed our check of the changes between like cases, against measured or tabulated enthalpies, which include the vibrations that these energies lack. r²SCAN+rVV10's mean errors, with their shares of the enthalpies' mean size, were 0.17 eV (5%) for 19 sublimations of halides, 0.10 eV (9%) for 13 gaseous dimers and adducts, 0.31 eV (33%) for 9 gas reactions that each exchange two to four F for Cl (half of it from InF₃ alone) and 0.33 eV (35%) for 4 reactions that form gaseous acetylacetonates. In the first two groups its values mostly lie above the enthalpies. On r²SCAN+rVV10's structures the four shares were 4, 8, 50 and 52% in HSE06-D3(BJ); 11, 10, 39 and 46% in rev-vdW-DF2; 43, 42, 41 and 53% in RPBE; 4, 5, 35 and 24% in ωB97M-V.", "Energies are electronic ones, extrapolated to no smearing, with no zero-point, thermal or entropy terms and no spin–orbit coupling. They hold for this slab and coverage, and the slab's size wasn't varied for this case."], "doubts": ["Some of these results are doubtful; see the notes after them."], "reacting_bonds": {"site_and_mechanism": "Ge goes to a terminal F that isn't bonded to that Ga atom", "bonds_to_form": ["Cl141–Ga125", "Ge137–F134"], "bonds_to_break": ["Ge137–Cl141"]}, "outcome": "One saddle was found on the path. This path's largest rise is from the path's start to the products apart. Off this path, a larger rise is the leaving molecule's desorption (with any later settling of the surface), after the exchange, from the most strongly bound state that a separate search found.", "values": [{"quantity": "barrier", "definition": "The energy of the saddle less that of the path's start.", "eV": {"r²SCAN+rVV10": 0.53, "HSE06-D3(BJ)": 0.49, "rev-vdW-DF2": 0.47, "RPBE": 0.35, "ωB97M-V": 0.53}, "agreement": "The slab's 4 methods with dispersion span 0.06 eV, or 11% of r²SCAN+rVV10's value.", "zero_point_term_to_add_eV": {"r²SCAN+rVV10": -0.01}}, {"quantity": "saddle's energy from the gas", "definition": "The energy of the saddle less that of the reactants apart. It's negative where the saddle lies below the gas's level.", "eV": {"r²SCAN+rVV10": -0.36, "HSE06-D3(BJ)": -0.3, "rev-vdW-DF2": -0.14, "RPBE": 0.91, "ωB97M-V": -0.28}, "agreement": "The slab's 4 methods with dispersion agree on the sign, and span 0.22 eV, or 61% of r²SCAN+rVV10's value. RPBE, without dispersion, has the opposite sign to r²SCAN+rVV10.", "zero_point_term_to_add_eV": {"r²SCAN+rVV10": 0.02}}, {"quantity": "reverse barrier", "definition": "The energy of the saddle less that of the path's end.", "eV": {"r²SCAN+rVV10": 0.24, "HSE06-D3(BJ)": 0.29, "rev-vdW-DF2": 0.21, "RPBE": 0.29, "ωB97M-V": 0.33}, "agreement": "The slab's 4 methods with dispersion span 0.12 eV, or 50% of r²SCAN+rVV10's value.", "zero_point_term_to_add_eV": {"r²SCAN+rVV10": 0.0}}, {"quantity": "largest rise", "definition": "Each method's own largest rise from one state to a later one, between the reactants and the products, among the path's states that it calculated. In r²SCAN+rVV10 it's from the path's start to the products apart.", "eV": {"r²SCAN+rVV10": 0.64, "HSE06-D3(BJ)": 0.52, "rev-vdW-DF2": 0.47, "RPBE": 0.91, "ωB97M-V": 0.53}, "agreement": "The slab's 4 methods with dispersion span 0.17 eV, or 27% of r²SCAN+rVV10's value.", "zero_point_term_to_add_eV": {"r²SCAN+rVV10": -0.03}}, {"quantity": "adsorption energy", "definition": "The energy of the path's start less that of the reactants apart. It's negative where the gas binds. That state is a chemically bound adduct, with Ge137–F134 formed. Only places near the reacting sites were searched.", "eV": {"r²SCAN+rVV10": -0.89, "HSE06-D3(BJ)": -0.79, "rev-vdW-DF2": -0.61, "RPBE": 0.56, "ωB97M-V": -0.81}, "agreement": "The slab's 4 methods with dispersion agree on the sign, and span 0.28 eV, or 31% of r²SCAN+rVV10's value. RPBE, without dispersion, has the opposite sign to r²SCAN+rVV10.", "zero_point_term_to_add_eV": {"r²SCAN+rVV10": 0.03}}, {"quantity": "reaction energy", "definition": "The energy of the products apart less that of the reactants apart. It's negative where the step releases energy. The surface after was relaxed from this path's end, and may not be in its lowest form.", "eV": {"r²SCAN+rVV10": -0.25, "HSE06-D3(BJ)": -0.27, "rev-vdW-DF2": -0.21, "RPBE": -0.11, "ωB97M-V": -0.27}, "agreement": "The slab's 4 methods with dispersion agree on the sign, and span 0.06 eV, or 24% of r²SCAN+rVV10's value. RPBE, without dispersion, has the same sign as r²SCAN+rVV10.", "zero_point_term_to_add_eV": {"r²SCAN+rVV10": 0.0}}, {"quantity": "reaction energy before anything leaves", "definition": "The energy of the path's end less that of the reactants apart.", "eV": {"r²SCAN+rVV10": -0.6, "HSE06-D3(BJ)": -0.58, "rev-vdW-DF2": -0.35, "RPBE": 0.62, "ωB97M-V": -0.6}, "agreement": "The slab's 4 methods with dispersion agree on the sign, and span 0.25 eV, or 42% of r²SCAN+rVV10's value. RPBE, without dispersion, has the opposite sign to r²SCAN+rVV10.", "zero_point_term_to_add_eV": {"r²SCAN+rVV10": 0.02}}, {"quantity": "desorption energy of what leaves", "definition": "The energy of the products apart less that of the path's end. It includes the surface's relaxation afterwards, and no barrier to it was searched for.", "eV": {"r²SCAN+rVV10": 0.35, "HSE06-D3(BJ)": 0.31, "rev-vdW-DF2": 0.14, "RPBE": -0.73, "ωB97M-V": 0.33}, "agreement": "The slab's 4 methods with dispersion agree on the sign, and span 0.21 eV, or 60% of r²SCAN+rVV10's value. RPBE, without dispersion, has the opposite sign to r²SCAN+rVV10.", "zero_point_term_to_add_eV": {"r²SCAN+rVV10": -0.01}}, {"quantity": "reaction energy once the surface has settled", "definition": "The same equation's energy, with the surface after in the lowest form that a separate search found for the ligand on that atom. It was relaxed by DFT, at a cutoff of 570 eV throughout, and no path to it was calculated. This record's doubts don't cover that form.", "eV": {"r²SCAN+rVV10": -0.31, "rev-vdW-DF2": -0.27, "RPBE": -0.12, "HSE06-D3(BJ)": -0.36, "ωB97M-V": -0.29}, "agreement": "The slab's 4 methods with dispersion agree on the sign, and span 0.09 eV, or 29% of r²SCAN+rVV10's value. RPBE, without dispersion, has the same sign as r²SCAN+rVV10."}, {"quantity": "energy of the deepest bound state that a separate search found", "definition": "From the reactants apart. The potential proposed it, and DFT relaxed it. The way into it wasn't calculated. In it the exchange is done, and the molecule that is to leave is still adsorbed. It has the bonds Ga119–Cl141 2.57, Ga125–Cl139 2.33, Ga126–Cl139 2.38, Ga128–F132 2.03, F132–Ge137 1.81, F135–Ge137 2.00, Ge137–Cl138 2.10, Ge137–Cl140 2.14 and Ge137–Cl141 2.21 Å.", "eV": {"r²SCAN+rVV10": -1.43, "HSE06-D3(BJ)": -1.31, "rev-vdW-DF2": -1.02, "RPBE": 0.27, "ωB97M-V": -1.33}, "agreement": "The slab's 4 methods with dispersion agree on the sign, and span 0.41 eV, or 29% of r²SCAN+rVV10's value. RPBE, without dispersion, has the opposite sign to r²SCAN+rVV10."}, {"quantity": "rise from that state", "definition": "The energy of the leaving gas and the surface that this state leaves (which is lower than the surface after the step), less that state's. It is the leaving molecule's desorption (with any later settling of the surface), after the exchange, from the most strongly bound state that a separate search found. It matters only if the molecule reaches that state. The other values count from the path's own states.", "eV": {"r²SCAN+rVV10": 1.12, "HSE06-D3(BJ)": 0.95, "rev-vdW-DF2": 0.75, "RPBE": -0.39, "ωB97M-V": 1.04}, "agreement": "The slab's 4 methods with dispersion span 0.37 eV, or 33% of r²SCAN+rVV10's value. RPBE, without dispersion, has the opposite sign to r²SCAN+rVV10."}], "rate_constants": {"about": "log₁₀ of rates in s⁻¹ over one saddle at one site, by harmonic transition-state theory. Each takes its method's energies, and r²SCAN+rVV10's quantum vibrations of the atoms that the zero-point terms cover, with those under 50 cm⁻¹ raised to that. The spread is that of the methods with dispersion. It isn't the whole error, since tunnelling, other paths, anharmonic motion and the other atoms' entropy are left out. None is given where a barrier is too low for the theory, or from a molecule that the method binds by under 3kT. They haven't been checked against measurements, and aren't rates of growth or etching.", "tables": [{"of": "From the gas over the saddle. It's for a free site and an ideal gas at 1 Torr, and holds while adsorbed molecules mostly desorb again. None is given where they would mostly fill the site. The products lie above this saddle, so the whole step can be far slower.", "rates": [{"celsius": 150, "log10_per_second": {"r²SCAN+rVV10": 3.6, "HSE06-D3(BJ)": 2.9, "rev-vdW-DF2": 1.0, "RPBE": -11.5, "ωB97M-V": 2.6}, "spread_in_decades": 2.6}, {"celsius": 250, "log10_per_second": {"r²SCAN+rVV10": 3.0, "HSE06-D3(BJ)": 2.4, "rev-vdW-DF2": 0.9, "RPBE": -9.3, "ωB97M-V": 2.2}, "spread_in_decades": 2.1}, {"celsius": 350, "log10_per_second": {"r²SCAN+rVV10": 2.6, "HSE06-D3(BJ)": 2.0, "rev-vdW-DF2": 0.8, "RPBE": -7.7, "ωB97M-V": 1.9}, "spread_in_decades": 1.8}]}, {"of": "From the path's start over the saddle. The molecule can desorb instead, so this doesn't rank gases by how readily they react. The products lie above this saddle, so the whole step can be far slower.", "rates": [{"celsius": 150, "log10_per_second": {"r²SCAN+rVV10": 6.1, "HSE06-D3(BJ)": 6.6, "rev-vdW-DF2": 6.9, "RPBE": null, "ωB97M-V": 6.2}, "spread_in_decades": 0.8}, {"celsius": 250, "log10_per_second": {"r²SCAN+rVV10": 7.3, "HSE06-D3(BJ)": 7.8, "rev-vdW-DF2": 7.9, "RPBE": null, "ωB97M-V": 7.4}, "spread_in_decades": 0.6}, {"celsius": 350, "log10_per_second": {"r²SCAN+rVV10": 8.2, "HSE06-D3(BJ)": 8.5, "rev-vdW-DF2": 8.7, "RPBE": null, "ωB97M-V": 8.2}, "spread_in_decades": 0.5}]}, {"of": "Backwards from the path's end over the saddle. The molecule can desorb instead, so this doesn't rank gases by how readily they react.", "rates": [{"celsius": 150, "log10_per_second": {"r²SCAN+rVV10": 8.7, "HSE06-D3(BJ)": 8.2, "rev-vdW-DF2": 9.1, "RPBE": null, "ωB97M-V": 7.7}, "spread_in_decades": 1.4}, {"celsius": 250, "log10_per_second": {"r²SCAN+rVV10": 9.2, "HSE06-D3(BJ)": 8.8, "rev-vdW-DF2": null, "RPBE": null, "ωB97M-V": 8.4}}, {"celsius": 350, "log10_per_second": {"r²SCAN+rVV10": 9.6, "HSE06-D3(BJ)": 9.2, "rev-vdW-DF2": null, "RPBE": null, "ωB97M-V": 8.9}}]}]}, "notes": ["Once the gas had left, the ligand moved to another atom, from Ga125 to Ga118.", "The bond Ge137–F134 is already made at the path's start, so the reagent is chemically bound there. A rough scan in DFT found no higher saddle on the way into that adduct."], "states": {"about": "All of these are r²SCAN+rVV10's, unless a key names another method. An atom's number is its place in the cell, and a bonded neighbour is any atom within about 1.3 times the sum of the covalent radii, which at a saddle can be a mere contact. Energies count from the surface before the step, with any arriving gas far away. An imaginary wavenumber is from DFT's curvature along a direction that the optimiser's model gave, so its size is a lower limit. A slab's gap and edges are those of the whole thin slab at its k-points, surface states and underside included, so they aren't the material's own. Where a molecule has no bound empty level, its LUMO is a state of its box. The dipole is the whole cell's, and is positive where its positive end is on top.", "in_order": [{"state": "the surface before the step", "is": "a minimum", "bonded_neighbours_Å": {"Ga125": "O102 1.85, O116 1.87, F109 1.93, F131 1.94, F129 1.98", "F134": "Ga118 1.74"}, "bader_charges_e": {"Ga125": 2.11, "F134": -0.72}, "gap_eV": {"r²SCAN+rVV10": 3.34, "HSE06-D3(BJ)": 4.58}, "band_edges_from_the_vacuum_eV": {"r²SCAN+rVV10": {"highest_filled": -8.92, "lowest_empty": -5.59}, "HSE06-D3(BJ)": {"highest_filled": -9.83, "lowest_empty": -5.24}}, "dipole_e_Å": 0.0}, {"state": "the arriving gas", "is": "a molecule of GeCl₄", "lengths_Å": {"Ge137–Cl141": 2.11}, "bonded_neighbours_Å": {"Ge137": "Cl141 2.11, Cl139 2.11, Cl140 2.11, Cl138 2.11", "Cl141": "Ge137 2.11"}, "bader_charges_e": {"Ge137": 1.98, "Cl141": -0.49}, "homo_lumo_gap_eV": {"r²SCAN+rVV10": 5.29, "HSE06-D3(BJ)": 6.33}}, {"state": "the path's start", "is": "a minimum", "energy_eV": -0.89, "lengths_Å": {"Cl141–Ga125": 2.52, "Ge137–F134": 2.07, "Ge137–Cl141": 2.22}, "bonded_neighbours_Å": {"Ga125": "O116 1.88, O102 1.89, F109 1.94, F131 1.98, F129 2.07, Cl141 2.52", "F134": "Ga118 1.86, Ge137 2.07", "Ge137": "F134 2.07, Cl140 2.10, Cl138 2.15, Cl139 2.21, Cl141 2.22", "Cl141": "Ge137 2.22, Ga125 2.52"}, "bader_charges_e": {"Ga125": 2.08, "F134": -0.75, "Ge137": 2.04, "Cl141": -0.47, "sum over the atoms from the gas": 0.15}, "gap_eV": {"r²SCAN+rVV10": 3.31, "HSE06-D3(BJ)": 4.33}, "dipole_e_Å": 0.27, "other_bonds_since_the_reactants": "Ga118–Cl139 formed"}, {"state": "the saddle", "is": "a saddle", "energy_eV": -0.36, "lengths_Å": {"Cl141–Ga125": 2.31, "Ge137–F134": 1.92, "Ge137–Cl141": 2.53}, "angles_deg": {"Ge137–Cl141–Ga125": 116, "Cl141–Ge137–F134": 75}, "imaginary_wavenumber_per_cm": 29, "bonded_neighbours_Å": {"Ga125": "O116 1.92, O102 1.93, F109 1.98, F131 2.00, F129 2.15, Cl141 2.31", "F134": "Ga118 1.88, Ge137 1.92", "Ge137": "F134 1.92, Cl139 2.12, Cl138 2.12, Cl140 2.14, Cl141 2.53", "Cl141": "Ga125 2.31, Ge137 2.53"}, "bader_charges_e": {"Ga125": 2.05, "F134": -0.74, "Ge137": 2.06, "Cl141": -0.52}, "gap_eV": {"r²SCAN+rVV10": 3.19, "HSE06-D3(BJ)": 4.21}, "dipole_e_Å": 0.23}, {"state": "the path's end", "is": "a minimum", "energy_eV": -0.6, "lengths_Å": {"Cl141–Ga125": 2.2, "Ge137–F134": 1.81, "Ge137–Cl141": 3.69}, "bonded_neighbours_Å": {"Ga125": "O116 1.94, O102 1.94, F109 2.00, F131 2.02, F129 2.20, Cl141 2.20", "F134": "Ge137 1.81, Ga118 1.98", "Ge137": "F134 1.81, Cl140 2.07, Cl139 2.08, Cl138 2.09", "Cl141": "Ga125 2.20"}, "bader_charges_e": {"Ga125": 2.03, "F134": -0.75, "Ge137": 2.12, "Cl141": -0.6}, "gap_eV": {"r²SCAN+rVV10": 2.85, "HSE06-D3(BJ)": 3.86}, "dipole_e_Å": 0.54}, {"state": "the surface after the step", "is": "a minimum", "lengths_Å": {"Cl141–Ga125": 3.57}, "bonded_neighbours_Å": {"Ga125": "O102 1.85, O116 1.87, F109 1.93, F131 1.94, F129 1.98", "Cl141": "Ga118 2.14"}, "bader_charges_e": {"Ga125": 2.1, "Cl141": -0.56}, "gap_eV": {"r²SCAN+rVV10": 3.01, "HSE06-D3(BJ)": 4.03}, "band_edges_from_the_vacuum_eV": {"r²SCAN+rVV10": {"highest_filled": -8.52, "lowest_empty": -5.51}, "HSE06-D3(BJ)": {"highest_filled": -9.19, "lowest_empty": -5.16}}, "dipole_e_Å": 0.05, "other_bonds_since_the_reactants": "Ga118–Cl141 formed"}, {"state": "the leaving gas", "is": "a molecule of GeCl₃F", "lengths_Å": {"Ge137–F134": 1.71}, "bonded_neighbours_Å": {"F134": "Ge137 1.71", "Ge137": "F134 1.71, Cl139 2.10, Cl138 2.10, Cl140 2.10"}, "bader_charges_e": {"F134": -0.69, "Ge137": 2.17}, "homo_lumo_gap_eV": {"r²SCAN+rVV10": 5.62, "HSE06-D3(BJ)": 6.67}}]}, "structures": {"about": "Positions in Å of the reacting groups and the atoms that hold them, with the vacuum along +z. The minima and saddles are r²SCAN+rVV10's. The slab is periodic in its plane, so two bonded atoms may be printed a cell apart.", "the path's start": "O102 4.33 0.03 13.71; F109 5.74 2.13 14.81; O116 2.87 2.14 14.86; Ga118 3.03 4.00 14.87; Ga125 4.27 0.98 15.35; F129 5.89 -0.08 16.09; F131 2.81 -0.01 16.26; F134 4.26 4.16 16.26; Ge137 3.46 3.70 18.12; Cl138 2.49 2.98 19.90; Cl139 1.60 4.08 16.98; Cl140 4.59 5.33 18.81; Cl141 4.58 1.82 17.70", "the saddle": "O102 4.33 0.06 13.77; F109 5.74 2.16 14.79; O116 2.84 2.18 14.87; Ga118 3.06 3.99 14.77; Ga125 4.26 1.02 15.44; F129 5.97 -0.10 16.11; F131 2.75 -0.01 16.27; F134 3.90 4.26 16.44; Ge137 3.18 3.87 18.18; Cl138 4.08 3.59 20.09; Cl139 1.35 2.90 17.74; Cl140 2.66 5.94 18.31; Cl141 4.57 1.85 17.57", "the path's end": "O102 4.33 0.08 13.79; F109 5.77 2.16 14.70; O116 2.79 2.16 14.83; Ga118 2.94 3.98 14.81; Ga125 4.26 1.08 15.45; F129 6.01 -0.07 16.13; F131 2.77 0.00 16.28; F134 2.09 4.30 16.57; Ge137 1.45 4.12 18.25; Cl138 3.08 4.50 19.51; Cl139 0.73 2.17 18.28; Cl140 0.03 5.63 18.33; Cl141 4.51 2.30 17.27", "the deeper bound state": "O102 4.32 0.01 13.66; F109 5.68 2.13 14.76; O116 2.84 2.14 14.85; Ga118 3.14 3.97 14.87; Ga119 8.83 3.99 14.85; Ga125 4.19 0.94 15.26; Ga126 7.41 -0.94 15.25; Ga128 10.10 0.97 15.34; F131 2.78 0.02 16.27; F132 10.24 1.89 17.15; F134 3.96 4.09 16.42; F135 10.06 4.12 16.27; Ge137 9.32 3.25 17.91; Cl138 10.51 4.55 19.04; Cl139 5.78 0.02 16.69; Cl140 8.41 1.95 19.35; Cl141 7.44 4.00 17.02"}, "notes_on_the_results": {"doubts": ["This path leaves the surface 0.06 eV above its lowest form, so its reaction energy, and any rise to its products, overstate what the exchange has to cost."]}, "run_times": ["search for a molecule's low forms with the learned potential OrbMol-v2, 2 runs (5 atoms): 9 to 12 s each on 8 vCPUs (AMD EPYC).", "search for the step's paths with the learned potential PET-MAD and D3(BJ) (141 atoms): 5,703 s on 16 vCPUs (AMD EPYC).", "r²SCAN+rVV10 relaxation, with the learned potential PET-MAD choosing the steps, 11 runs (136 to 141 atoms): 45 to 262 s each on 16 vCPUs (AMD EPYC, Intel Xeon).", "r²SCAN+rVV10 single point, with a search for lower electronic states, 14 runs (136 to 141 atoms): 69 to 266 s each on 16 vCPUs (AMD EPYC, Intel Xeon).", "r²SCAN+rVV10 relaxation of a molecule in the DFT code, with the learned potential PET-MAD choosing the steps, 3 runs (5 atoms): 16 to 89 s each on 8 vCPUs (AMD EPYC, Intel Xeon).", "r²SCAN+rVV10 single point of a molecule in the DFT code, with a search for lower electronic states, 5 runs (5 atoms): 28 to 62 s each on 8 vCPUs (AMD EPYC, Intel Xeon).", "r²SCAN+rVV10 search for saddles and their ends in the DFT code, with the learned potential PET-MAD choosing the steps, 2 runs (141 atoms): 1,672 to 1,695 s each on 16 vCPUs (Intel Xeon).", "rev-vdW-DF2 single point of a molecule in the DFT code, with a search for lower electronic states, 4 runs (5 atoms): 21 to 74 s each on 8 vCPUs (AMD EPYC, Intel Xeon).", "RPBE single point of a molecule in the DFT code, with a search for lower electronic states, 4 runs (5 atoms): 11 to 52 s each on 8 vCPUs (AMD EPYC, Intel Xeon).", "HSE06-D3(BJ) single point of a molecule in the DFT code, with a search for lower electronic states, 2 runs (5 atoms): 38 to 108 s each on 8 vCPUs (AMD EPYC, Intel Xeon).", "ωB97M-V single point of a molecule in the DFT code, with a search for lower electronic states, 2 runs (5 atoms): 120 to 128 s each on 8 vCPUs (AMD EPYC, AMD EPYC 9755).", "rev-vdW-DF2 single point, with a search for lower electronic states, 4 runs (136 to 141 atoms): 44 to 211 s each on 16 vCPUs (AMD EPYC, Intel Xeon).", "RPBE single point, with a search for lower electronic states, 4 runs (136 to 141 atoms): 32 to 127 s each on 16 vCPUs (AMD EPYC, Intel Xeon).", "HSE06-D3(BJ) single point, with a search for lower electronic states (136 atoms): 14 s on one H200.", "ωB97M-V single point, with a search for lower electronic states (136 atoms): 46 s on one H200.", "rev-vdW-DF2 single points on 4 structures in the DFT code, with a search for lower electronic states (141 atoms): 349 s on 16 vCPUs (AMD EPYC).", "RPBE single points on 4 structures in the DFT code, with a search for lower electronic states (141 atoms): 594 s on 16 vCPUs (Intel Xeon).", "HSE06-D3(BJ) single points on 4 structures in the DFT code, with a search for lower electronic states (141 atoms): 73 s on one H100.", "ωB97M-V single points on 4 structures in the DFT code, with a search for lower electronic states (141 atoms): 143 s on one H100.", "r²SCAN+rVV10 force constants by finite differences in the DFT code, 5 runs (136 to 141 atoms): 717 to 2,709 s each on 16 vCPUs (AMD EPYC, Intel Xeon, Intel Xeon 6975P-C).", "r²SCAN+rVV10 force constants by finite differences in the DFT code, 2 runs (5 atoms): 102 to 153 s each on 8 vCPUs (AMD EPYC, AMD EPYC 9755).", "search for bound states with the learned potential PET-MAD and D3(BJ) (141 atoms): 402 s on 16 vCPUs (AMD EPYC).", "HSE06-D3(BJ) single point, with a search for lower electronic states, 3 runs (136 to 141 atoms): 16 to 25 s each on one H100.", "ωB97M-V single point, with a search for lower electronic states, 3 runs (136 to 141 atoms): 41 to 46 s each on one H100.", "search for low forms with the learned potential PET-MAD and D3(BJ) (136 atoms): 863 s on 16 vCPUs (Intel Xeon).", "r²SCAN+rVV10 relaxation of a molecule in the DFT code, with the learned potential OrbMol-v2 choosing the steps, 2 runs (5 atoms): 15 to 29 s each on 16 vCPUs (AMD EPYC).", "HSE06-D3(BJ) single point of a molecule in the DFT code, with a search for lower electronic states, 2 runs (5 atoms): 8 to 9 s each on one H200.", "ωB97M-V single point of a molecule in the DFT code, with a search for lower electronic states, 2 runs (5 atoms): 12 to 21 s each on one H200."]}